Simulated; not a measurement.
{"formula": "ZrS2", "space_group": "P-3m1", "property": "relaxed structure and ground state", "method": {"name": "LAK", "program": "VASP 6.6.1", "in_general": "The crystal is relaxed with density functional theory in VASP, a plane-wave PAW code, using LAK, a meta-GGA functional, with spin. DFT starts from a learned potential's guess (PET-MAD or PET-OMat) where that lies near the starting structure, and from the starting structure too where the guess goes far. A few collinear magnetic orders are tried wherever a moment survives, and the relaxation keeps the starting symmetry unless such an order lowers it. All this is at 0 K, for perfectly ordered crystals, without zero-point energy, spin–orbit coupling, a Hubbard U or long-range dispersion forces. VASP gives the energies, forces and stresses, and our own optimiser moves the atoms and the cell, with the stress corrected for the finite cutoff."}, "structure": {"cell": {"a": 3.736, "c": 6.006}, "sites": [["Zr", "1a", 0, 0, 0], ["S", "2d", "1/3", "2/3", 0.2384]], "relaxed_in": "LAK", "starting_structure": "a calculated one from the Materials Project", "before_relaxation": {"space_group": "P-3m1", "cell": {"a": 3.691, "c": 6.041}, "sites": [["Zr", "1a", 0, 0, 0], ["S", "2d", "1/3", "2/3", 0.2379]]}}, "values": {"volume_Å3_per_atom": 24.19, "density_g_per_cm3": 3.55, "formation_energy_eV_per_atom": -1.794, "band_gap_eV": 1.52, "least_direct_gap_eV": 2.0, "magnetic_order": "none"}, "notes_on_the_results": {"notes": ["Relaxed ZrS₂: space group P-3m1, 3 atoms in the primitive cell, 24.19 Å³ per atom, 3.55 g/cm³", "Neighbours: Zr has 6 S at 2.59 Å [ZrS₆ octahedron]. S has 3 Zr at 2.59 Å. The shortest Zr–Zr distance is 3.74 Å.", "The strongest bonds, judged by their lengths, form layers, and the shortest contact between those is S–S at 3.81 Å.", "Formation energy: −1.794 eV per atom, from hcp Zr (space group P6_3/mmc) and orthorhombic S₈ (space group Fddd).", "Magnetism: no moments survive from a start with parallel spins.", "Band gap (LAK): 1.52 eV, indirect, from a point near k = (0.08, 0.04, 0) to L. The least direct gap is 2.00 eV, at Γ. Here k is in the reciprocal axes of the conventional cell."]}, "run_times": {"this_calculation": ["VASP, LAK single point (3 atoms, 75 k-points, spin-polarised, light settings): 33 s on 4 vCPUs (AMD EPYC).", "The learned potential PET-OMat, finite-difference Hessian to precondition DFT's relaxation, 2 runs (3 atoms): 8 to 10 s each on 4 vCPUs (AMD EPYC).", "VASP, LAK relaxation, 2 runs (3 atoms, 4 steps): 78 s (75 k-points) and 2.5 min (320 k-points) on 4 vCPUs (AMD EPYC).", "VASP, LAK single point with band energies (3 atoms, 144 k-points, bands at 189 k-points): 2.9 min on 4 vCPUs (AMD EPYC).", "Together these used 30 vCPU-minutes."]}}